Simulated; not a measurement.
{"subject": "Diffusion of one Rh adatom on Rh(111) with Sn in a quarter of its top layer", "series": ["Rh adatoms on Rh(111), with a solute in a quarter of its top layer, in which the solute changes"], "substrate": "The cell has Rh₆₀Sn₄ and one adatom, in 10.69 × 10.69 Å at 60°, and is 22.1 Å high. It was cut from the fcc crystal (a = 3.780 Å in PBEsol), with close-packed rows along x, and its lowest 32 atoms are held. The added element's arrangement is a chosen model, p(2×2), and wasn't compared with others, such as mixed, clustered or misfitted ones. The clean slab was relaxed in each semilocal method, also from one random shake, which found nothing lower by over 0.02 eV. No other reconstruction was tried, whatever the real face does.", "method": {"PBEsol": "Plane-wave PAW in the DFT code, with a cutoff of 420 eV (the middle of a smooth one), 3 × 3 k-points centred on Γ, Gaussian smearing of 0.15 eV extrapolated to zero, and a dipole correction. Sites and saddles were run without spin, unless a test of each found a lower magnetic state. Each site and saddle is converged to 0.03 eV/Å on DFT's own forces, and each saddle's DFT curvature along its path is negative or nearly zero, unless a doubt says otherwise. Forces had an SCF tolerance of 1e-6 eV an atom, which is looser than the default. Each energy had the default, and the program's search for lower electronic states. In a magnetic slab that search keeps the order of the slab's moments.", "r²SCAN+rVV10": "Converged in the same way at its own lattice constant (+0.2%), with a cutoff of 450 eV. Its points began at PBEsol's, and it had no search of its own for other sites or paths.", "RPBE": "Converged in the same way at its own lattice constant (+1.9%), with a cutoff of 420 eV. Its points began at PBEsol's, and it had no search of its own for other sites or paths.", "search": "The learned potential PET-MAD-S v1.6.0 and then PET-OMAD-S v1.0.0, corrected to this case's 17 PBEsol points, proposed the structures. From 9 unlike places it found 4 sites and traced 4 paths between sites, and 6 exchanges with one surface atom, of which DFT followed the lowest if it came within about 0.6 eV of the hops. Every energy here is DFT's, but which sites a saddle joins, and the stability of each point in other directions, rest on that corrected potential. An exchange that DFT didn't follow can still end far below the adatom's lowest site.", "left_out": "The energies have no zero-point or thermal part, and no spin–orbit coupling. The cell is neutral, and the surface has no defects but those named."}, "known_errors": ["No measurement on a strained, capped, alloyed or partly covered metal was compared. Against 87 measured barriers on flat faces, mostly of metals, r²SCAN+rVV10's median error is 26% (0.08 eV), more often too high than too low, which misses our mark of 20%. Between cases that share an adatom or a substrate and differ by over 0.1 eV, it has the right order in 169 of 186 pairs, with a mean error of 47% of the mean difference. The measurements have errors too, and those of different laboratories sometimes differ severalfold. On the 67 that all three have, the median errors are 25% in r²SCAN+rVV10, 26% in PBEsol and 19% in RPBE.", "Against 26 measured adsorption energies of metal atoms, nearly all on metals, r²SCAN+rVV10's median error is 26% (0.53 eV; always guessing the measured median gives 15%), and it binds too strongly in 21. That misses our mark of 10%.", "A harder search from other starts, begun on another potential, was made for 24 random cases of this sort. It changed none of 31 barriers by over 0.03 eV, and 2 more had a value in only one of the searches. Rearranged structures are only met by chance, and it met one over 0.1 eV below the usual search's lowest in 1 of those cases. In one its lowest site was 1.6 eV (20%) higher.", "In 15 random cases on flat metals, two more layers with a finer k-mesh and more vacuum changed barriers by a mean of 0.01 eV (2% of their mean size) and at most 0.03 eV, and adsorption energies by a mean of 0.04 eV (1% or less of their mean size) and at most 0.14 eV. In 1 case the larger cell gave no barrier. In one more the two cells' lowest sites were unlike structures, 2.8 eV apart.", "In 11 random cases on flat metals, a wider cell changed barriers by a mean of 0.01 eV (3% of their mean size) and at most 0.07 eV, and adsorption energies by a mean of 0.04 eV (1% of their mean size) and at most 0.11 eV. In one more the two cells' lowest sites were unlike structures, 1.1 eV apart."], "meanings": "An adsorption energy is from the clean slab and the free atom, and is negative where the atom binds. A barrier for hopping is the highest saddle on the lowest route that was found from the adatom's lowest site to a copy of it, less that site's energy. A structure counts as rearranged, and not as a site, if an atom of the slab has left its place, or if the adatom lies over 2 Å below where it would touch the slab from above (by covalent radii).", "doubts": ["Some of these results are doubtful; see the notes after them."], "energies_eV": {"barrier for hopping, in the easiest direction": {"PBEsol": 0.321, "r²SCAN+rVV10": 0.289, "RPBE": 0.265}, "adsorption energy": {"PBEsol": -4.727, "r²SCAN+rVV10": -3.942, "RPBE": -3.477}}, "agreement_between_methods": ["The barrier for hopping spans 0.056 eV among these 3 methods, or 19% of their mean size.", "The adsorption energy spans 1.250 eV among these 3 methods, or 31% of their mean size.", "They agree on the sign of each energy that more than one of them gives."], "rates_per_second": {"about": "At 25, 100, 250 and 400 °C, for crossing one copy of that saddle from the site that its barrier counts from, by transition-state theory with no tunnelling or recrossing. Every method takes PBEsol's prefactors, which treat the adatom alone, on a held slab, as a quantum harmonic oscillator. The prefactors haven't been checked against measurements, and an error of 0.1 eV in a barrier changes a rate 49-fold at 25 °C and 5.6-fold at 400 °C.", "hopping, in the easiest direction": {"prefactor": "1.5e12, 1.5e12, 1.5e12, 1.5e12 (from vibrations of 2.1, 2.9 and 5.8 THz at the site, and 3.9 and 6.0 THz across the saddle)", "PBEsol": "5.6e6, 6.9e7, 1.2e9, 5.9e9", "r²SCAN+rVV10": "1.9e7, 1.9e8, 2.4e9, 1.0e10", "RPBE": "4.9e7, 3.9e8, 4.2e9, 1.5e10", "fastest_over_slowest": "8.8, 5.7, 3.5, 2.6"}}, "routes_in_PBEsol": {"barrier for hopping, in the easiest direction": "Routes of this height span the whole plane. On the corrected potential one of them has 4 moves, of 0.9, 0.9, 2.2 and 2.2 Å, and advances by (-5.3, 0.0) Å."}, "sites_and_saddles_in_PBEsol": {"lowest site": {"place": "a bridge", "nearest_neighbours_A": "2 Rh at 2.43, 1 Sn at 2.64", "height_over_the_clean_slab's_outermost_atom_A": 1.59, "most_displaced_atom_of_the_slab": "Sn, by 0.19 Å", "adatom's_Bader_charge_e": -0.13, "adatom's_Hirshfeld_moment_muB": 0.0, "change_in_the_work_function_eV": -0.34, "atoms_around_the_adatom_A": "Rh 0.00 0.00 0.00; Rh -1.39 0.13 -1.99; Rh 1.39 0.13 -1.99; Sn 0.00 -2.24 -1.41; Rh 0.00 2.43 -1.95; Sn -2.69 2.45 -1.58; Sn 2.69 2.45 -1.58; Rh -2.66 -2.20 -1.99; Rh 2.66 -2.20 -1.99"}, "saddle of the hop": {"energy_over_the_lowest_site_eV": 0.321, "place": "0.4 Å from a bridge", "nearest_neighbours_A": "1 Rh at 2.36, 1 Sn at 2.49", "height_over_the_clean_slab's_outermost_atom_A": 1.63, "most_displaced_atom_of_the_slab": "Sn, by 0.19 Å", "adatom's_Bader_charge_e": -0.15, "adatom's_Hirshfeld_moment_muB": 0.0, "change_in_the_work_function_eV": -0.33, "adatom's_rough_share_of_the_motion_along_the_path": 0.96, "atoms_around_the_adatom_A": "Rh 0.00 0.00 0.00; Rh -0.51 0.94 -2.10; Sn 0.98 -1.61 -1.63; Rh -1.71 -1.39 -1.95; Rh 2.16 0.81 -1.95; Rh -3.13 0.88 -2.02; Rh 0.89 3.22 -2.02; Sn -1.78 3.20 -1.59"}, "other site 1": {"energy_over_the_lowest_site_eV": 0.009, "place": "an fcc hollow (above no atom of the second layer)", "nearest_neighbours_A": "3 Rh at 2.50", "height_over_the_clean_slab's_outermost_atom_A": 1.59, "most_displaced_atom_of_the_slab": "Rh, by 0.04 Å", "adatom's_Bader_charge_e": -0.06, "adatom's_Hirshfeld_moment_muB": 0.0, "change_in_the_work_function_eV": -0.35, "atoms_around_the_adatom_A": "Rh 0.00 0.00 0.00; Rh -1.35 -0.78 -1.95; Rh 0.00 1.56 -1.95; Rh 1.36 -0.78 -1.95; Sn -2.68 1.55 -1.57; Sn 2.68 1.55 -1.57; Sn 0.00 -3.10 -1.57"}, "other site 2": {"energy_over_the_lowest_site_eV": 0.086, "place": "0.2 Å from a bridge", "nearest_neighbours_A": "2 Rh at 2.45, 1 Sn at 2.61", "height_over_the_clean_slab's_outermost_atom_A": 1.64, "most_displaced_atom_of_the_slab": "Sn, by 0.24 Å", "adatom's_Bader_charge_e": -0.14, "adatom's_Hirshfeld_moment_muB": 0.0, "change_in_the_work_function_eV": -0.33, "atoms_around_the_adatom_A": "Rh 0.00 0.00 0.00; Rh 0.51 1.27 -2.03; Rh -0.84 -1.08 -2.03; Sn 1.90 -1.10 -1.41; Rh -2.15 1.24 -2.00; Rh 3.19 1.24 -2.03; Rh 0.52 -3.38 -2.03; Sn -0.84 3.58 -1.64; Sn -3.51 -1.06 -1.64"}}, "clean_surface": {"work_function_eV": {"PBEsol": 4.86, "r²SCAN+rVV10": 4.89, "RPBE": 4.59}, "top_layer's_d_band_centre_from_the_Fermi_level_eV": {"PBEsol": {"Rh": -1.82}}, "largest_Hirshfeld_moment_of_an_atom_muB": {"PBEsol": 0.0, "r²SCAN+rVV10": 0.45, "RPBE": 0.0}}, "free_atom": {"moment_muB": {"PBEsol": 3.0, "r²SCAN+rVV10": 3.0, "RPBE": 3.0}}, "notes_on_the_results": {"doubts": ["The clean slab is magnetic in r²SCAN+rVV10 (up to 0.45 μB on an atom), but not in PBEsol and RPBE. That magnetism may be an error of the functional, which its values then carry."]}, "run_times": ["r²SCAN+rVV10 relaxation of a bulk metal in the DFT code (1 atoms): 9 s on 8 vCPUs (AMD EPYC).", "r²SCAN+rVV10 relaxation of a clean slab (64 atoms): 1,680 s on 16 vCPUs (AMD EPYC).", "PBEsol relaxation of a bulk metal in the DFT code (1 atoms): 8 s on 8 vCPUs (AMD EPYC).", "PBEsol relaxation of a clean slab, 2 runs (64 atoms): 52 to 288 s each on 16 vCPUs (AMD EPYC).", "search for sites and paths on the learned potential PET-MAD-S v1.6.0 (65 atoms): 296 s on 8 vCPUs (AMD EPYC).", "PBEsol single points that steer the search in the DFT code, 4 runs (65 atoms): 126 to 269 s each on 16 vCPUs (AMD EPYC, Intel Xeon).", "search for sites and paths on the learned potential PET-OMAD-S v1.0.0, corrected to the DFT points so far, 3 runs (65 atoms): 63 to 281 s each on 8 vCPUs (AMD EPYC, Intel Xeon).", "PBEsol points that settle a minimum, and its search for lower states, in the DFT code, 3 runs (65 atoms): 314 to 388 s each on 16 vCPUs (AMD EPYC).", "PBEsol points that settle a saddle, and its search for lower states, in the DFT code (65 atoms): 359 s on 16 vCPUs (AMD EPYC).", "PBEsol single point of a clean slab, with the search for lower states, in the DFT code (64 atoms): 327 s on 16 vCPUs (AMD EPYC).", "PBEsol states of a free atom in the DFT code (1 atoms): 15 s on 8 vCPUs (AMD EPYC).", "PBEsol single points for the adatom's vibrations in the DFT code, 2 runs (65 atoms): 180 to 182 s each on 16 vCPUs (AMD EPYC).", "r²SCAN+rVV10 single point of a clean slab, with the search for lower states, in the DFT code (64 atoms): 633 s on 16 vCPUs (AMD EPYC).", "r²SCAN+rVV10 states of a free atom in the DFT code (1 atoms): 35 s on 8 vCPUs (AMD EPYC).", "r²SCAN+rVV10 points that settle a minimum, and its search for lower states, in the DFT code, 3 runs (65 atoms): 957 to 1,177 s each on 16 vCPUs (AMD EPYC, Intel Xeon).", "r²SCAN+rVV10 points that settle a saddle, and its search for lower states, in the DFT code (65 atoms): 775 s on 16 vCPUs (AMD EPYC).", "RPBE relaxation of a bulk metal in the DFT code (1 atoms): 8 s on 8 vCPUs (AMD EPYC).", "RPBE relaxation of a clean slab, 2 runs (64 atoms): 58 to 310 s each on 16 vCPUs (AMD EPYC).", "RPBE single point of a clean slab, with the search for lower states, in the DFT code (64 atoms): 299 s on 16 vCPUs (AMD EPYC).", "RPBE states of a free atom in the DFT code (1 atoms): 13 s on 8 vCPUs (AMD EPYC).", "RPBE points that settle a minimum, and its search for lower states, in the DFT code, 3 runs (65 atoms): 376 to 491 s each on 16 vCPUs (AMD EPYC).", "RPBE points that settle a saddle, and its search for lower states, in the DFT code (65 atoms): 349 s on 16 vCPUs (AMD EPYC)."]}